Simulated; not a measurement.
{"formula": "KAlH4", "space_group": "Pnma", "property": "band gap under pressure", "method": {"name": "r²SCAN, from cells of slightly less and more volume with the shape and atoms relaxed, at 0 K", "program": "dft", "known_error": "In our tests of r²SCAN on nine mostly stiff crystals without moments, the gap's dE/d ln V was on average 1.0 eV from the measured one and its dE/dP 7 meV per GPa, though a soft crystal's error per GPa can be many times that."}, "notes": ["The remaining notes are on the crystal's structure and ground state.", "The gap in r²SCAN is typically 20 to 30% too narrow, by our tests."], "structure": {"cell": {"a": 8.788, "b": 5.701, "c": 7.268}, "sites": [["K", "4c", 0.1769, 0.25, 0.1636], ["Al", "4c", 0.0687, 0.25, 0.6811], ["H", "4c", 0.2129, 0.25, 0.5417], ["H", "4c", 0.4076, 0.25, 0.9272], ["H", "8d", 0.0802, 0.0198, 0.8127]], "relaxed_in": "r²SCAN", "starting_structure": "a calculated one from the Materials Project"}, "values": {"gap_slope_with_pressure_meV_per_GPa": -133, "gap_slope_with_log_volume_eV": 1.68, "least_direct_gap_slope_with_log_volume_eV": 1.33, "hydrostatic_bulk_modulus_GPa": 12.7}, "ground_state": {"method": "r²SCAN", "program": "dft", "energy_above_hull_meV_per_atom": 0, "band_gap_eV": 5.55, "magnetic_order": "none"}, "notes_on_the_results": {"notes": ["With 2% less and more volume (steps of 0.02 in ln V), and the shape and atoms relaxed, the pressure changes by +0.26 and −0.24 GPa, which is a bulk modulus of 12.7 GPa. Each 1% of volume changes a by 0.32%, b by 0.34% and c by 0.33%.", "The r²SCAN gap changes by −34 meV when squeezed and by +34 meV when stretched, so dE/d ln V is 1.68 eV and dE/dP is −132.7 meV per GPa.", "The least direct gap changes by −28 meV when squeezed and by +25 meV when stretched, so its dE/d ln V is 1.33 eV and its dE/dP is −104.9 meV per GPa."]}, "run_times": {"this_property": ["r²SCAN relaxation in a fixed cell, 8 runs (24 atoms, 120 k-points): from 8 s (3 steps) to 18 s (5 steps) on 16 vCPUs (AMD EPYC), summing to 90 s.", "r²SCAN single point with band energies, 3 runs (24 atoms, 24 k-points): from 3 s (bands at 29 k-points) to 8 s (bands at 49 k-points) on 16 vCPUs (AMD EPYC), summing to 18 s.", "Together these used 29 vCPU-minutes."]}}